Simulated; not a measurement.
{"formula": "Li2Ba2PuO6", "space_group": "R-3m", "property": "band gap", "method": {"name": "HSE06, without phonons or spin–orbit coupling", "program": "dft", "known_error": "We have no test on such magnets, and in our tests on four magnetic dioxides of actinides HSE06 missed the measured gap by 0.3 eV on average."}, "notes": ["Whether the gap is direct is judged in the zone of the magnetic cell, which is twice as large as the crystal's primitive cell and folds its bands.", "Spin–orbit coupling, which is left out, splits a partly filled f shell, and may change this gap markedly.", "The remaining notes are on the crystal's structure and ground state.", "A partly filled 5f shell has several states in r²SCAN, and a calculation can end in one that is up to 0.1 eV per atom above the lowest, with another gap and another ranking of the magnetic orders.", "r²SCAN puts the filled 5f levels of plutonium too high and the empty ones too low, so the real gap may be much wider than r²SCAN's, as it was by 1.5 to 2 eV in our tests of three dioxides.", "r²SCAN can choose the wrong magnetic order, or give one to a crystal that really has none."], "caution": "The crystal's structure or ground state is in some doubt; see the notes after the results.", "values": {"band_gap_eV": 2.65, "gap_type": "indirect", "least_direct_gap_eV": 2.7, "band_gap_with_spin_orbit_eV": null}, "structure": {"cell": {"a": 5.905, "c": 16.014}, "sites": [["Li", "6c", 0, 0, 0.4243], ["Ba", "6c", 0, 0, 0.2263], ["Pu", "3a", 0, 0, 0], ["O", "18h", 0.1579, 0.8421, 0.0798]], "relaxed_in": "r²SCAN", "starting_structure": "a calculated one from the Alexandria database"}, "ground_state": {"method": "r²SCAN", "program": "dft", "energy_above_hull_meV_per_atom": 29, "band_gap_eV": 0.84, "band_gap_with_spin_orbit_eV": 1.21, "magnetic_order": "antiferromagnetic", "kind_of_order_is_decided_in_this_method": false}, "notes_on_the_results": {"notes": ["HSE06 with spin–orbit coupling isn't set up here for magnets. The change that the coupling makes in r²SCAN would leave a gap of 3.02 eV, but what it does to this partly filled shell there needn't hold in HSE06.", "The remaining notes are on the crystal's structure and ground state.", "The ground state's moments on plutonium are the spins alone, without the orbital moments that spin–orbit coupling brings. The real moments on plutonium, and their order, may be quite different, or they may vanish.", "The magnetic order is undecided, since the lowest states are too close to rank with confidence.", "The gap depends on the order: in r²SCAN and on the same k-points, another state, with a net moment of 2.0 μB per formula unit, has a gap that is 0.09 eV narrower.", "The moments vanish in a run with spin–orbit coupling, so the magnetic order that is given may exist only without it."]}, "run_times": {"this_property": ["HSE06 single point with band energies, 2 runs (22 atoms, 25 k-points, bands at 3 k-points, spin-polarised): 3.9 to 8.6 min each on 16 vCPUs.", "PBEsol+U single point, 2 runs (22 atoms, 16 k-points, spin-polarised): 14 to 23 s each on 4 vCPUs (Intel Xeon).", "PBEsol+U search for the lowest filling of the orbitals (22 atoms, 16 k-points, spin-polarised, light settings): 3.8 min on 4 vCPUs (Intel Xeon).", "Together these used 3.6 vCPU-hours."]}}